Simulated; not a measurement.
{"formula": "La6IrPt2N", "space_group": "P2_1/c", "property": "electric field gradients and quadrupole couplings", "method": {"name": "r²SCAN", "program": "dft", "known_error": "These runs use's own PAW data, which differ from the ground state's."}, "notes": ["The gradients are for atoms at rest. Vzz is the tensor's principal value of largest size. A coupling is the size of eQVzz/h, for the isotope's tabulated quadrupole moment Q (Stone, IAEA, INDC(NDS)-0833, 2021). A site's number counts its element's sites in the structure's order.", "Spin–orbit coupling is left out, which can move the gradients at and beside Ir and Pt. In our tests it moved some heavy elements' by next to nothing, and Bi's in Bi₂Se₃ by over half.", "At La1, La2, La3 and N, a coarser mesh of k-points may change the gradient by up to a quarter, or by 0.04 × 10²¹ V/m² where it is small."], "caution": "Some of these results are doubtful; see the notes after them.", "structure": {"cell": {"a": 6.913, "b": 7.52, "c": 12.389, "beta": 122.52}, "sites": [["La", "4e", 0.1298, 0.0436, 0.2608], ["La", "4e", 0.266, 0.6722, 0.0699], ["La", "4e", 0.3969, 0.1938, 0.0618], ["Ir", "2a", 0, 0, 0], ["Pt", "4e", 0.3064, 0.0997, 0.7611], ["N", "2d", 0.5, 0, 0.5]], "relaxed_in": "r²SCAN", "starting_structure": "a calculated one from the Alexandria database"}, "values": {"sites": {"La1": {"Vzz_1e21_V_per_m2": -14.2, "asymmetry": 0.85, "isotope": "139La", "quadrupole_coupling_size_MHz": 70.5, "highest_NQR_line_MHz": 13.9}, "La2": {"Vzz_1e21_V_per_m2": -16.1, "asymmetry": 0.12, "isotope": "139La", "quadrupole_coupling_size_MHz": 80.0, "highest_NQR_line_MHz": 17.1}, "La3": {"Vzz_1e21_V_per_m2": -15.8, "asymmetry": 0.49, "isotope": "139La", "quadrupole_coupling_size_MHz": 78.7, "highest_NQR_line_MHz": 16.5}, "Ir": {"Vzz_1e21_V_per_m2": 6.96, "asymmetry": 0.76, "Vzz_axis": "at 44° to its shortest bond (to La)", "isotope": "191Ir", "quadrupole_coupling_size_MHz": 137, "highest_NQR_line_MHz": 75.0}, "Pt": {"Vzz_1e21_V_per_m2": null}, "N": {"Vzz_1e21_V_per_m2": -1.11, "asymmetry": 0.89, "isotope": "14N", "quadrupole_coupling_size_MHz": 0.547, "highest_NQR_line_MHz": 0.532}}}, "ground_state": {"method": "r²SCAN", "program": "dft", "energy_above_hull_meV_per_atom": 45, "magnetic_order": "none"}, "notes_on_the_results": {"notes": ["In 10²¹ V/m², Vzz comes out as +18.6 (asymmetry 0.73) at Pt. That isn't given as a value, since it's what is left of large parts that cancel, on which our codes have disagreed.", "By Löwdin's projections in the DFT code, Ir's d orbitals hold 8.13 electrons, and dxy + dx²−y² − (dxz + dyz)/2 − dz² is 0.00, with z along the axis of Vzz. These counts move charge from anions to cations, so they compare only between sites with like neighbours, and to about 0.03 electron. A positive imbalance makes Vzz more positive, but uneven p orbitals, which aren't counted, often outweigh it.", "The gradient at Ir is less sure than the known error says.", "Where the asymmetry is near 1, Vzz's sign and axis say little."]}, "run_times": {"this_property": ["r²SCAN single point with electric field gradients (20 atoms, 360 k-points): 4.2 min on 16 vCPUs (Intel Xeon).", "r²SCAN single point with electric field gradients on a coarser k-mesh as a check (20 atoms, 168 k-points): 3.5 min on 4 vCPUs (Intel Xeon).", "r²SCAN single point (20 atoms, 168 k-points): 67 s on 16 vCPUs (Intel Xeon).", "Together these used 99 vCPU-minutes."]}}